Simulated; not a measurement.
{"formula": "V4O3F9", "space_group": "P1", "property": "electric field gradients and quadrupole couplings", "method": {"name": "r²SCAN+U (U = 1 eV on V)", "program": "dft", "known_error": "In our tests on 74 crystals, none a known magnet or with a U, 83 quadrupole couplings lay typically 10% from the measured ones, but small ones can be far off, and in four salts with nearly degenerate d orbitals Fe's Mössbauer splittings were mostly 1.6 to 3 times too large."}, "notes": ["The gradients are for atoms at rest. Vzz is the tensor's principal value of largest size. A coupling is the size of eQVzz/h, for the isotope's tabulated quadrupole moment Q (Stone, IAEA, INDC(NDS)-0833, 2021). A site's number counts its element's sites in the structure's order.", "The gradients are those of the magnetic state, whose order, uneven filling of the orbitals or slight distortion can give a site a gradient or an asymmetry that the structure's symmetry forbids. Where it makes a site's atoms differ, the largest is given. An NQR line leaves out the hyperfine field of that order, which would split it.", "The remaining notes are on the crystal's structure and ground state.", "In our tests on five chlorides and bromides, the gap in r²SCAN with a U was up to 1.5 eV too narrow. We have tested no fluoride, whose gap may be several eV too narrow.", "r²SCAN+U can choose the wrong magnetic order, or give one to a crystal that really has none."], "caution": "Some of these results are doubtful; see the notes after them.", "structure": {"cell": {"a": 5.103, "b": 5.292, "c": 17.147, "alpha": 89.13, "beta": 81.73, "gamma": 61.19}, "sites": [["V", "1a", 0, 0, 0], ["V", "1a", 0.0013, 0.4831, 0.5015], ["V", "1a", 0.2232, 0.834, 0.6259], ["V", "1a", 0.2271, 0.3562, 0.1253], ["V", "1a", 0.4476, 0.2574, 0.7469], ["V", "1a", 0.4573, 0.7129, 0.2498], ["V", "1a", 0.69, 0.6351, 0.8768], ["V", "1a", 0.6938, 0.1159, 0.3787], ["O", "1a", 0.1254, 0.1857, 0.0428], ["O", "1a", 0.1312, 0.6708, 0.5423], ["O", "1a", 0.2676, 0.5295, 0.6916], ["O", "1a", 0.329, 0.817, 0.9144], ["O", "1a", 0.3285, 0.5278, 0.2086], ["O", "1a", 0.3334, 0.2973, 0.4172], ["F", "1a", 0.1448, 0.3963, 0.8384], ["F", "1a", 0.1459, 0.891, 0.3391], ["F", "1a", 0.1965, 0.1523, 0.5656], ["F", "1a", 0.2048, 0.6576, 0.0595], ["F", "1a", 0.2467, 0.0586, 0.1929], ["F", "1a", 0.2992, 0.0112, 0.7164], ["F", "1a", 0.6441, 0.6268, 0.5853], ["F", "1a", 0.6448, 0.1261, 0.0835], ["F", "1a", 0.6513, 0.9365, 0.289], ["F", "1a", 0.661, 0.4381, 0.7877], ["F", "1a", 0.7002, 0.9257, 0.8099], ["F", "1a", 0.7083, 0.4141, 0.3141], ["F", "1a", 0.7578, 0.292, 0.9345], ["F", "1a", 0.7642, 0.7692, 0.4336], ["F", "1a", 0.7981, 0.0541, 0.6647], ["F", "1a", 0.8076, 0.5863, 0.1659], ["F", "1a", 0.8261, 0.7684, 0.9578], ["F", "1a", 0.8287, 0.2487, 0.4613]], "relaxed_in": "r²SCAN+U (U = 1 eV on V)", "starting_structure": "a calculated one from the Materials Project"}, "values": {"sites": {"V1": {"Vzz_1e21_V_per_m2": -1.33, "asymmetry": 0.7, "Vzz_axis": "at 65° to its shortest bond (to O)", "isotope": "51V", "quadrupole_coupling_size_MHz": 1.68, "highest_NQR_line_MHz": 0.34}, "V2": {"Vzz_1e21_V_per_m2": -1.33, "asymmetry": 0.89, "Vzz_axis": "at 63° to its shortest bond (to O)", "isotope": "51V", "quadrupole_coupling_size_MHz": 1.67, "highest_NQR_line_MHz": 0.328}, "V3": {"Vzz_1e21_V_per_m2": -9.66, "asymmetry": 0.17, "Vzz_axis": "along its bonds to F and O", "isotope": "51V", "quadrupole_coupling_size_MHz": 12.1, "highest_NQR_line_MHz": 2.6}, "V4": {"Vzz_1e21_V_per_m2": -12.5, "asymmetry": 0.03, "Vzz_axis": "towards a neighbouring O", "isotope": "51V", "quadrupole_coupling_size_MHz": 15.7, "highest_NQR_line_MHz": 3.37}, "V5": {"Vzz_1e21_V_per_m2": -2.18, "asymmetry": 0.92, "Vzz_axis": "at 90° to its shortest bond (to O)", "isotope": "51V", "quadrupole_coupling_size_MHz": 2.74, "highest_NQR_line_MHz": 0.533}, "V6": {"Vzz_1e21_V_per_m2": 0.81, "asymmetry": 0.92, "Vzz_axis": "at 18° to its shortest bond (to O)", "isotope": "51V", "quadrupole_coupling_size_MHz": 1.01, "highest_NQR_line_MHz": 0.197}, "V7": {"Vzz_1e21_V_per_m2": 2.55, "asymmetry": 0.03, "Vzz_axis": "towards a neighbouring O", "isotope": "51V", "quadrupole_coupling_size_MHz": 3.2, "highest_NQR_line_MHz": 0.686}, "V8": {"Vzz_1e21_V_per_m2": 2.11, "asymmetry": 0.41, "Vzz_axis": "towards a neighbouring O", "isotope": "51V", "quadrupole_coupling_size_MHz": 2.65, "highest_NQR_line_MHz": 0.558}, "O1": {"Vzz_1e21_V_per_m2": -0.41, "asymmetry": 0.27, "isotope": "17O", "quadrupole_coupling_size_MHz": 0.252, "highest_NQR_line_MHz": 0.075}, "O2": {"Vzz_1e21_V_per_m2": -0.43, "asymmetry": 0.57, "isotope": "17O", "quadrupole_coupling_size_MHz": 0.266, "highest_NQR_line_MHz": 0.075}, "O3": {"Vzz_1e21_V_per_m2": -0.76, "asymmetry": 0.53, "isotope": "17O", "quadrupole_coupling_size_MHz": 0.469, "highest_NQR_line_MHz": 0.134}, "O4": {"Vzz_1e21_V_per_m2": -1.19, "asymmetry": 0.92, "isotope": "17O", "quadrupole_coupling_size_MHz": 0.738, "highest_NQR_line_MHz": 0.198}, "O5": {"Vzz_1e21_V_per_m2": 0.39, "asymmetry": 0.57, "isotope": "17O", "quadrupole_coupling_size_MHz": 0.24, "highest_NQR_line_MHz": 0.068}, "O6": {"Vzz_1e21_V_per_m2": -1.31, "asymmetry": 0.66, "isotope": "17O", "quadrupole_coupling_size_MHz": 0.808, "highest_NQR_line_MHz": 0.226}, "F1": {"Vzz_1e21_V_per_m2": 10.5, "asymmetry": 0.3}, "F2": {"Vzz_1e21_V_per_m2": 10.5, "asymmetry": 0.15}, "F3": {"Vzz_1e21_V_per_m2": 11.5, "asymmetry": 0.22}, "F4": {"Vzz_1e21_V_per_m2": 11.9, "asymmetry": 0.3}, "F5": {"Vzz_1e21_V_per_m2": 11.8, "asymmetry": 0.3}, "F6": {"Vzz_1e21_V_per_m2": 11.4, "asymmetry": 0.21}, "F7": {"Vzz_1e21_V_per_m2": 11.3, "asymmetry": 0.25}, "F8": {"Vzz_1e21_V_per_m2": 11.4, "asymmetry": 0.36}, "F9": {"Vzz_1e21_V_per_m2": 10.4, "asymmetry": 0.18}, "F10": {"Vzz_1e21_V_per_m2": 11.9, "asymmetry": 0.24}, "F11": {"Vzz_1e21_V_per_m2": 10.6, "asymmetry": 0.28}, "F12": {"Vzz_1e21_V_per_m2": 11.3, "asymmetry": 0.32}, "F13": {"Vzz_1e21_V_per_m2": 12.1, "asymmetry": 0.22}, "F14": {"Vzz_1e21_V_per_m2": 12.1, "asymmetry": 0.21}, "F15": {"Vzz_1e21_V_per_m2": 11.5, "asymmetry": 0.23}, "F16": {"Vzz_1e21_V_per_m2": 11.5, "asymmetry": 0.34}, "F17": {"Vzz_1e21_V_per_m2": 10.9, "asymmetry": 0.06}, "F18": {"Vzz_1e21_V_per_m2": 10.7, "asymmetry": 0.07}}}, "ground_state": {"method": "r²SCAN+U", "program": "dft", "energy_above_hull_meV_per_atom": 1, "magnetic_order": "antiferromagnetic"}, "notes_on_the_results": {"notes": ["By Löwdin's projections, V3's d orbitals hold 3.08 electrons, and dxy + dx²−y² − (dxz + dyz)/2 − dz² is −0.68, with z along the axis of Vzz; V4's d orbitals hold 3.07 electrons, and dxy + dx²−y² − (dxz + dyz)/2 − dz² is −0.77, with z along the axis of Vzz; V7's d orbitals hold 3.05 electrons, and dxy + dx²−y² − (dxz + dyz)/2 − dz² is +0.36, with z along the axis of Vzz. These counts move charge from anions to cations, so they compare only between sites with like neighbours, and to about 0.03 electron. A positive imbalance makes Vzz more positive, but uneven p orbitals, which aren't counted, often outweigh it.", "Where the asymmetry is near 1, Vzz's sign and axis say little.", "The remaining notes are on the crystal's structure and ground state.", "The electrons with a U may settle in several states, and this is the lowest that a search found in this cell."]}, "run_times": {"this_property": ["r²SCAN+U single point with electric field gradients (64 atoms, 64 k-points, spin-polarised): 5.0 min on 16 vCPUs (AMD EPYC).", "r²SCAN+U single point (64 atoms, 64 k-points, spin-polarised): 11 min on 16 vCPUs (Intel Xeon).", "Together these used 4.2 vCPU-hours."]}}